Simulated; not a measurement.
{"material": "amorphous Sn₅₆Zn₂₃Si₂₁ oxide", "family": "amorphous oxide semiconductors", "design": {"base": "Sn", "second": "Zn", "second_percent": 23, "third": "Si", "third_percent": 21, "fourth": null, "fourth_percent": 0}, "nominal_atomic_percent": {"O": 63.9, "Si": 7.58, "Sn": 20.22, "Zn": 8.3}, "method": "One cell of this glass, which learned potentials quenched from the melt and DFT then relaxed. One cell's values scatter about the glass's. Springs kept the hot anions from pairing. So fast a quench leaves more disorder than a real glass has, and the composition may really crystallise or unmix. VASP then calculated the cells in r²SCAN+rVV10 at one k-point, without spin. A cell counts as relaxed if no force is over 0.15 eV/Å. A learned potential proposes how the ions follow a strain or a field, and directions in which it slides are pinned. That can leave one cell's modulus a fifth too high. The moduli are Voigt's averages, an upper bound. Neighbours are counted within 1.32 times the cation's usual distance to its three nearest anions, and their means are over the cations. The mean bond length averages each kind of bond's median. The formation energy is from the elements' crystals and molecules, whose runs had their own cutoff and k-meshes, with no correction. The electrons' responses are plain r²SCAN's. ε∞ is from our DFT code, by perturbation theory on a 3×3×3 mesh, with the cells as VASP had relaxed them. The ions' part of κ is VASP's, with Born charges from a finite field at one k-point. The spectrum is VASP's, of independent electrons on a 3×3×3 mesh, with the empty bands raised by HSE06's shift. Tauc's line is fitted where α is 30,000 to 200,000 per cm, and no gap is given where it ends well below the cells' lowest transitions. The index is at 633 nm, from our DFT code's ε∞, with that spectrum's dispersion.", "check_against_measurements": {"summary": "Against measurements on dense films and bulk glasses of oxides and oxynitrides, this method's mean error, and its root-mean-square error in a change, were: density 1% low and 5% (45 cases); Young's modulus 18% low and 21% (29 cases); index 1% high and 3% (34 cases); dielectric constant κ 3% low and 37% (76 cases); Tauc gap 13% low and 23% (31 cases, and 1 with no value). Over amorphous materials of all sorts, they were 1% high and 2% for 50 bond lengths, and 1% high and 13% for 53 coordination numbers. No formation energy or thermal conductivity was compared. Those cases had ε∞ from VASP's finite field at one k-point, so the index and κ with our DFT code's ε∞ haven't been compared with measurements.", "properties": {"density": {"bar": "met", "least_change_taken_as_resolved": "12%"}, "Young's modulus": {"bar": "missed, with an error in a change of 21% (23% among films), against a bar of 11% and 64% for predicting no change", "least_change_taken_as_resolved": "26%"}, "refractive index": {"bar": "missed, with an error in a change of 4.1% among films, against a bar of 3.5% and 19% for predicting no change", "least_change_taken_as_resolved": "7%"}, "dielectric constant κ": {"bar": "missed, with an error in a change of 37% (45% among films), against a bar of 15% and 90% for predicting no change", "least_change_taken_as_resolved": "57%"}, "mean bond length": {"bar": "missed, with an error in a change of 2.7% among films, against a bar of 2% and 22% for predicting no change", "least_change_taken_as_resolved": "4%"}, "mean coordination number": {"bar": "missed, with an error in a change of 13% (15% among films), against a bar of 10% and 69% for predicting no change", "least_change_taken_as_resolved": "17%"}}}, "atoms_in_the_cell": {"O": 65, "Si": 8, "Sn": 20, "Zn": 9}, "density_g_per_cm3": 5.579, "youngs_modulus_gpa": 118.657, "mean_coordination": 5.162, "mean_bond_length_angstrom": 1.986, "formation_energy_ev_per_atom": -1.98, "static_dielectric_constant": 14.068, "refractive_index": 1.978, "bulk_modulus_gpa": 98.217, "shear_modulus_gpa": 45.685, "electronic_dielectric_constant": 3.772, "hse06_gap_between_levels_at_gamma_ev": 2.935, "failures": [], "structure_from_the_learned_potential": {"cubic_cell_side_angstrom": 10.828, "positions_angstrom": {"O": [[4.544, 1.832, 0.748], [8.113, 6.094, 7.311], [9.166, 2.877, 2.585], [7.869, 3.123, 8.215], [3.874, 7.965, 9.886], [10.016, 8.838, 2.599], [8.749, 7.396, 0.141], [7.317, 9.662, 4.475], [7.062, 0.776, 7.079], [6.841, 7.402, 2.374], [9.42, 3.12, 6.07], [5.001, 5.748, 0.436], [1.154, 6.698, 0.006], [2.9, 10.804, 10.375], [2.726, 2.128, 2.392], [1.298, 7.376, 3.799], [7.702, 4.992, 1.759], [10.116, 8.349, 5.455], [2.533, 5.465, 8.729], [0.886, 3.715, 4.017], [10.732, 5.266, 1.659], [5.206, 1.103, 9.005], [6.551, 7.173, 9.547], [1.029, 10.747, 3.275], [10.682, 5.233, 8.607], [1.941, 9.306, 5.558], [10.256, 8.012, 8.333], [0.26, 5.891, 5.736], [4.187, 1.912, 6.984], [5.31, 4.605, 8.176], [4.978, 5.266, 2.99], [3.207, 6.205, 5.85], [5.612, 9.856, 10.738], [4.244, 9.786, 7.575], [9.585, 6.448, 3.673], [7.853, 0.574, 9.653], [1.866, 8.266, 7.791], [2.265, 1.344, 5.307], [10.771, 2.345, 8.539], [8.12, 4.467, 4.43], [2.662, 5.39, 1.773], [1.842, 9.046, 1.513], [1.419, 3.518, 6.787], [4.06, 10.246, 2.414], [4.028, 7.655, 2.023], [7.686, 1.817, 4.442], [1.469, 3.904, 0.043], [6.345, 6.663, 5.066], [6.742, 1.362, 2.037], [10.285, 0.124, 5.599], [9.112, 0.346, 2.696], [1.374, 0.259, 7.788], [4.889, 1.314, 4.593], [8.082, 5.127, 10.002], [7.38, 9.176, 8.198], [9.55, 10.721, 8.016], [6.534, 3.553, 6.096], [9.109, 2.748, 10.565], [6.503, 3.001, 10.344], [0.578, 1.311, 0.627], [3.676, 3.618, 4.954], [5.033, 7.333, 7.448], [4.189, 8.742, 4.603], [10.059, 10.069, 10.651], [2.758, 2.377, 9.276]], "Si": [[8.189, 1.655, 2.848], [4.152, 6.038, 1.845], [7.935, 10.722, 8.144], [3.643, 2.11, 5.464], [7.916, 3.536, 9.755], [1.328, 5.331, 0.869], [7.969, 3.169, 5.38], [10.766, 7.06, 4.617]], "Sn": [[0.371, 9.576, 6.904], [8.528, 7.231, 8.941], [3.676, 9.196, 0.643], [5.927, 2.635, 7.891], [4.563, 1.32, 2.644], [3.257, 0.554, 8.398], [6.165, 5.747, 6.788], [6.88, 5.666, 3.45], [1.353, 3.779, 8.758], [1.049, 6.852, 8.872], [6.983, 6.398, 0.536], [2.477, 1.934, 0.397], [3.405, 8.116, 6.386], [2.404, 9.128, 3.559], [0.174, 10.258, 1.522], [6.2, 1.037, 10.752], [5.454, 8.781, 8.9], [2.036, 4.742, 5.321], [9.312, 9.833, 4.216], [10.07, 1.027, 9.807]], "Zn": [[6.476, 0.305, 5.321], [1.286, 1.825, 3.703], [0.269, 1.814, 6.565], [9.804, 7.118, 1.765], [4.28, 5.892, 9.414], [10.025, 4.468, 3.648], [5.882, 8.416, 3.779], [9.735, 4.871, 6.933], [9.343, 4.074, 1.083]]}}, "structure_relaxed_by_dft": {"cubic_cell_side_angstrom": 10.796, "positions_angstrom": {"O": [[4.55, 1.931, 0.739], [8.094, 6.032, 7.289], [9.208, 2.854, 2.569], [7.897, 3.144, 8.153], [3.869, 7.944, 9.869], [9.997, 8.798, 2.593], [8.77, 7.396, 0.09], [7.19, 9.652, 4.346], [7.047, 0.77, 7.055], [6.859, 7.524, 2.277], [9.395, 3.038, 6.015], [5.029, 5.682, 0.435], [1.229, 6.698, 0.082], [2.929, 10.777, 10.377], [2.73, 1.945, 2.417], [1.124, 7.275, 3.797], [7.78, 5.075, 1.782], [9.94, 8.289, 5.468], [2.548, 5.444, 8.729], [0.885, 3.709, 3.958], [10.75, 5.274, 1.716], [5.191, 1.062, 8.959], [6.532, 7.135, 9.495], [0.953, 10.716, 3.331], [10.663, 5.237, 8.638], [1.788, 9.214, 5.607], [10.246, 7.983, 8.3], [0.126, 5.795, 5.707], [4.153, 1.931, 6.976], [5.286, 4.583, 8.136], [5.159, 5.306, 3.005], [3.127, 6.218, 5.8], [5.641, 9.807, 10.635], [4.235, 9.764, 7.504], [9.359, 6.443, 3.664], [7.844, 0.561, 9.629], [1.896, 8.252, 7.837], [2.214, 1.327, 5.347], [10.733, 2.365, 8.526], [8.062, 4.418, 4.414], [2.735, 5.363, 1.866], [1.918, 9.115, 1.591], [1.402, 3.534, 6.776], [4.516, 10.194, 2.31], [4.107, 7.62, 1.993], [7.656, 1.777, 4.388], [1.533, 3.904, 0.1], [6.364, 6.727, 5.109], [6.763, 1.424, 1.971], [10.168, 0.078, 5.591], [9.083, 0.322, 2.633], [1.335, 0.235, 7.806], [4.841, 1.293, 4.593], [8.083, 5.111, 9.98], [7.37, 9.125, 8.132], [9.531, 10.669, 8.017], [6.491, 3.478, 6.073], [9.072, 2.732, 10.56], [6.471, 2.977, 10.203], [0.581, 1.326, 0.641], [3.621, 3.606, 4.907], [4.98, 7.285, 7.421], [4.011, 8.747, 4.515], [10.104, 10.018, 10.594], [2.74, 2.359, 9.254]], "Si": [[8.193, 1.657, 2.809], [4.246, 5.989, 1.879], [7.913, 10.675, 8.118], [3.604, 2.106, 5.455], [7.918, 3.529, 9.702], [1.399, 5.321, 0.951], [7.925, 3.113, 5.349], [10.556, 6.992, 4.647]], "Sn": [[0.273, 9.516, 6.952], [8.513, 7.181, 8.888], [3.735, 9.176, 0.66], [5.919, 2.627, 7.886], [4.639, 1.344, 2.629], [3.235, 0.546, 8.365], [6.14, 5.713, 6.741], [7.062, 5.881, 3.488], [1.366, 3.779, 8.75], [1.09, 6.846, 8.911], [6.991, 6.4, 0.528], [2.489, 1.931, 0.414], [3.373, 8.108, 6.372], [2.166, 9.027, 3.64], [0.147, 10.268, 1.543], [6.169, 1.022, 10.708], [5.438, 8.737, 8.838], [1.984, 4.738, 5.286], [9.192, 9.78, 4.195], [10.051, 1.027, 9.783]], "Zn": [[6.408, 0.273, 5.322], [1.257, 1.822, 3.721], [0.291, 1.772, 6.543], [9.818, 7.094, 1.72], [4.302, 5.857, 9.399], [9.95, 4.402, 3.685], [5.611, 8.682, 3.323], [9.667, 4.737, 6.994], [9.358, 4.094, 1.079]]}}, "run_times": ["r²SCAN response to a field in our DFT code, 4 runs (97 to 102 atoms): 28 to 34 s each on one H100."]}